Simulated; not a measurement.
{"formula": "Rb8O3Cl2", "space_group": "C2/m", "property": "refractive index and optical absorption", "method": {"name": "r²SCAN+rVV10 by independent particles, moved to HSE06's gap, without excitons, local fields, phonons or spin–orbit coupling", "program": "dft", "known_error": "In our tests on 54 crystals with direct gaps over 1.2 eV, it missed the refractive index measured below the gap by 3% on average, while Abbe numbers were about a quarter too high, and absorption near the edge was often only half the measured."}, "notes": ["The onsets share the error of HSE06's gap. In our tests on 150 semiconductors to which it gave 1 to 4 eV, HSE06 missed the measured gap by 0.3 eV on average, and was up to about 1 eV too narrow in ionic ones."], "caution": "Some of these results are doubtful; see the notes after them.", "structure": {"cell": {"a": 15.412, "b": 8.385, "c": 7.13, "beta": 109.17}, "sites": [["Rb", "4i", 0.095, 0, 0.4048], ["Rb", "4i", 0.3862, 0, 0.5108], ["Rb", "8j", 0.1011, 0.217, 0.8873], ["O", "2a", 0, 0, 0], ["O", "4h", 0, 0.2599, 0.5], ["Cl", "4i", 0.2747, 0, 0.8369]], "relaxed_in": "r²SCAN+rVV10", "starting_structure": "a calculated one from the Alexandria database"}, "values": {"refractive_index_at_long_wavelengths": 1.65, "electronic_permittivity": 2.74, "refractive_index_at_589_nm": 1.8, "refractive_index_at_589_nm_by_polarisation": {"at 50° from a": 1.75, "at 31° from c": 1.81, "along b": 1.83}, "birefringence_at_long_wavelengths": 0.025, "birefringence_at_589_nm": 0.075, "abbe_number": null, "onset_of_direct_absorption_at_1_per_μm_eV": 2.21, "onset_above_band_gap_eV": 0.3, "onset_of_direct_absorption_at_10_per_μm_eV": 3.38, "direct_absorption_at_589_nm_per_μm": 0.13, "efficiency_of_an_ideal_solar_cell_0.5_μm_thick_by_direct_absorption_percent": 15.9}, "ground_state": {"method": "r²SCAN+rVV10", "program": "dft", "energy_above_hull_meV_per_atom": 44, "magnetic_order": "none"}, "notes_on_the_results": {"notes": ["Every transition is moved up by 0.93 eV, which makes the least direct gap 1.96 eV, as in HSE06. The band gap in HSE06 is 1.92 eV, and without phonons nothing is absorbed between the two.", "The transition across r²SCAN+rVV10's least direct gap, at Γ, is weak: its Kane energy 2|p|²/m is 0.02 eV, as a mean over polarisations. No transition at that point up to 3.0 eV higher has a mean Kane energy of 1 eV.", "Some polarisation reaches 1 per μm at 2.15 eV, and at 2.55 eV all of them do, a spread of 0.40 eV. The first polarisation lies at 13° from c and the last nearly perpendicular to the bc plane, 73° apart.", "Up to 9 eV, the mean ε₂, smoothed by 0.1 eV, has 5 peaks, of which the lowest in energy and the most prominent are 1.2 at 3.6 eV, 1.3 at 5.5 eV, 1.1 at 6.3 eV and 1.3 at 7.7 eV.", "Light of 589 nm lies above the direct gap, so the index there is the real part of a complex one, which we haven't tested and which can change fast with the wavelength. The mean index rises by 0.0893 from 656 to 486 nm, for an Abbe number of 9.0, which doesn't count, since the crystal absorbs at or near those wavelengths.", "Sunlight (AM1.5G) offers 16.5 mA/cm² above the band gap of 1.92 eV, of which a film 500 nm thick on a mirror, with no reflection at its front, absorbs 10.8. With only the radiative loss of a perfect absorber with that gap, a film's efficiency would be 15.9%.", "The remaining notes are on the crystal's structure and ground state.", "At its size, the gap in r²SCAN+rVV10 is typically 20 to 40% too narrow, by our tests, and can be under half the real one."]}, "run_times": {"this_property": ["HSE06 single point with band energies (13 atoms, 48 k-points, bands at 5 k-points): 27 s on 32 vCPUs (Intel Xeon).", "r²SCAN+rVV10 single point with independent-particle optics (13 atoms, 84 k-points, 127 bands, k·p interpolation between the k-points): 27 s on 16 vCPUs (AMD EPYC).", "r²SCAN+rVV10 single point with independent-particle optics (13 atoms, 84 k-points, 1 k-point for the optics, 22 empty bands): 18 s on 16 vCPUs (Intel Xeon).", "Together these used 26 vCPU-minutes."]}}